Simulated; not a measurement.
{"formula": "TiB2", "space_group": "P6/mmm", "property": "Bader charges", "method": {"name": "r²SCAN, with Bader's analysis of the density", "program": "our DFT code", "known_error": "In our tests on over 100 crystals, our DFT code's and VASP's mean charges of an element differed by 0.01 e in the median, and by about 0.3 e at most, in perchlorates, where our DFT code's match a calculation with all the electrons."}, "notes": ["A Bader charge is not an oxidation state: in a salt it's usually smaller, and in an alloy it also counts how the atoms share the space.", "Our own script averages the atoms' charges, and gives any maximum of the density on a bond between two like atoms of a non-metal or metalloid to those atoms.", "Electrons between the atoms, as in an electride, count as an atom's unless the density has a maximum there."], "structure": {"cell": {"a": 3.025, "c": 3.222}, "sites": [["Ti", "1a", 0, 0, 0], ["B", "2d", "1/3", "2/3", 0.5]], "relaxed_in": "r²SCAN", "starting_structure": "a measured one from the Crystallography Open Database"}, "values": {"mean_charges_e": {"Ti": 1.54, "B": -0.77}, "mean_basin_volumes_Å3": {"Ti": 8.3, "B": 8.6}}, "ground_state": {"method": "r²SCAN", "program": "our DFT code", "energy_above_hull_meV_per_atom": 0, "magnetic_order": "none"}, "run_times": {"this_property": ["Our DFT code, r²SCAN single point with Bader charges (3 atoms, 10,164 k-points): 6 s on 4 vCPUs (AMD EPYC)."]}}